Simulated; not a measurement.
{"formula": "Rb2NaGaCl6", "space_group": "P-3m1", "property": "refractive index and optical absorption", "method": {"name": "r²SCAN+rVV10 by independent particles, moved to HSE06's gap, without excitons, local fields, phonons or spin–orbit coupling", "program": "dft", "known_error": "In our tests on 54 crystals with direct gaps over 1.2 eV, it missed the refractive index measured below the gap by 3% on average, while Abbe numbers were about a quarter too high, and absorption near the edge was often only half the measured."}, "notes": ["The onsets rest on HSE06's gap, which is too narrow in such halides, and leave out excitons, which lower a real edge and so take back part of that error. In our tests on five, that gap lay from 1.5 eV under the measured edge of absorption to 0.3 above it.", "The remaining notes are on the crystal's structure and ground state.", "The gap of a halide in r²SCAN+rVV10 is typically 25 to 35% too narrow, by our tests."], "caution": "The crystal's structure or ground state is in some doubt; see the notes after the results.", "structure": {"cell": {"a": 6.975, "c": 6.443}, "sites": [["Rb", "2d", "1/3", "2/3", 0.2921], ["Na", "1a", 0, 0, 0], ["Ga", "1b", 0, 0, 0.5], ["Cl", "6i", 0.1614, 0.8386, 0.713]], "relaxed_in": "r²SCAN+rVV10", "starting_structure": "a calculated one from the Alexandria database"}, "values": {"refractive_index_at_long_wavelengths": 1.67, "electronic_permittivity": 2.78, "refractive_index_at_589_nm": 1.69, "birefringence_at_long_wavelengths": 0.005, "birefringence_at_589_nm": 0.006, "abbe_number": 43, "onset_of_direct_absorption_at_1_per_μm_eV": 5.07, "onset_above_band_gap_eV": 0.33, "onset_of_direct_absorption_at_10_per_μm_eV": 5.68, "direct_absorption_at_589_nm_per_μm": 0, "efficiency_of_an_ideal_solar_cell_0.5_μm_thick_by_direct_absorption_percent": 0.0}, "ground_state": {"method": "r²SCAN+rVV10", "program": "dft", "energy_above_hull_meV_per_atom": 32, "magnetic_order": "none"}, "notes_on_the_results": {"notes": ["Every transition is moved up by 0.91 eV, which makes the least direct gap 4.73 eV, as in HSE06. That is also its band gap.", "The transition across r²SCAN+rVV10's least direct gap, at Γ, is forbidden or nearly so: its Kane energy 2|p|²/m is under 0.01 eV. The first transition at that point whose mean Kane energy is 1 eV or more lies 0.33 eV higher.", "Direct absorption that is under 1 per μm, but can still matter in a thick piece, begins at the least direct gap of 4.73 eV.", "Some polarisation reaches 1 per μm at 5.06 eV, and at 5.39 eV all of them do, a spread of 0.33 eV. By axis, it is first reached at 5.06 eV across c and 5.39 eV along c.", "Up to 12 eV, the mean ε₂, smoothed by 0.1 eV, has peaks of 0.89 at 6.1 eV, 3.9 at 8.3 eV, 4.0 at 10.1 eV and 4.1 at 11.1 eV.", "The remaining notes are on the crystal's structure and ground state.", "Another structure of this formula, one from the Materials Project in space group Fm-3m, lies 17 meV per atom below the crystal."]}, "run_times": {"this_property": ["HSE06 single point with band energies (10 atoms, 3×3×3 k-mesh, bands at 4 k-points): 17 s on 16 vCPUs (Intel Xeon).", "r²SCAN+rVV10 single point with independent-particle optics (10 atoms, 80 k-points, 90 bands, k·p interpolation between the k-points): 41 s on 4 vCPUs (Intel Xeon).", "r²SCAN+rVV10 single point with independent-particle optics (10 atoms, 80 k-points, 1 k-point for the optics, 25 empty bands): 25 s on 4 vCPUs (Intel Xeon).", "Together these used 8.9 vCPU-minutes."]}}